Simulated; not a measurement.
{"formula": "Ti2V2Rh", "space_group": "I4/mmm", "property": "orbital make-up of the electronic states", "method": {"name": "r²SCAN, with Löwdin's projections of the states", "program": "our DFT code", "known_error": "In our tests on 61 crystals, our DFT code and VASP agreed within 0.05 eV on a centre and 1 point on a share nine times in ten, but another choice of orbitals often changes a share by 10 to 60% of itself, and typically moves a centre by 0.1 eV, or by 0.3 for an early metal's d and 0.7 for a metal's p."}, "notes": ["Our DFT code projects the states on free atoms' orbitals, made orthogonal by Löwdin's method, and our own script averages over energy, so counts and shares are approximate.", "A shell's centre is the mean energy of the middle 80% of its filled states, over all its element's atoms, and its marks are the means around their 10% and 90% points. Its count includes its share of the bonds, so a formally empty shell has one too.", "Energies are from the Fermi level, and states are counted down to −12 eV, or −17 for Ti 3d and V 3d. A shell may have gaps between its marks, so its centre is a mean and needn't be a level. Weight in a distant band can pull a mark far out, and the centre too.", "Densities of states are of both spins, and are converged to about 5%, except beside narrow peaks and in dips. Those at the Fermi level are averaged over about 0.1 eV, so beside a steep edge they take in its tail.", "The rest of the states lies in shells that aren't named, such as most elements' outer s, or in no orbital, as between the atoms. Most metals' empty p shells aren't projected on, so their neighbours' counts and shares take in part of that weight."], "caution": "The crystal's structure or ground state is in some doubt; see the notes after the results.", "structure": {"cell": {"a": 3.074, "c": 15.405}, "sites": [["Ti", "4e", 0, 0, 0.3978], ["V", "4e", 0, 0, 0.206], ["Rh", "2a", 0, 0, 0]], "relaxed_in": "r²SCAN", "starting_structure": "a calculated one from the Alexandria database"}, "values": {"filled_shells": {"Ti 3d": {"electrons_per_atom": 2.9, "centre_eV": -1.88, "lower_mark_eV": -4.1, "upper_mark_eV": -0.4}, "V 3d": {"electrons_per_atom": 4.0, "centre_eV": -1.45, "lower_mark_eV": -2.8, "upper_mark_eV": -0.4}, "Rh 4d": {"electrons_per_atom": 8.3, "centre_eV": -3.42, "lower_mark_eV": -4.6, "upper_mark_eV": -1.9}}, "states_at_the_fermi_level_per_eV_per_atom": 0.84, "mean_states_per_eV_per_atom_in_ranges_from_the_fermi_level": {"−1.5 to 0 eV": 1.2, "−0.3 to 0 eV": 0.76, "0 to 0.3 eV": 1.05, "0 to 1.5 eV": 1.12}, "shares_at_the_fermi_level_percent": {"V 3d": 50, "Ti 3d": 32, "Rh 4d": 6, "the rest": 11}, "states_at_the_fermi_level_per_eV_per_atom_of_its_element": {"Ti 3d": 0.67, "V 3d": 1.05, "Rh 4d": 0.26}}, "ground_state": {"method": "r²SCAN", "program": "our DFT code", "energy_above_hull_meV_per_atom": 0, "magnetic_order": "antiferromagnetic"}, "notes_on_the_results": {"notes": ["Within 1.5 eV of the Fermi level the density of states, per eV and atom and averaged over about 0.1 eV, is highest (1.86) at +1.15 eV. Within 1.5 eV of the Fermi level it is lowest (0.61) at +0.40 eV.", "The remaining notes are on the crystal's structure and ground state.", "DFT often gives a metal weak moments that the real one lacks, so this one's may not be real.", "In its magnetic order, a distortion strains the crystal by up to 0.7%, which is averaged out in the structure that is given."]}, "run_times": {"this_property": ["Our DFT code, r²SCAN single point with density of states (10 atoms, 648 k-points, 3,840-point k-mesh for the density of states, spin-polarised): 89 s on 16 vCPUs (AMD EPYC)."]}}